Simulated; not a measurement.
{"formula": "CsKSnSeS2", "space_group": "C2/m", "property": "Mössbauer parameters", "of": {"nucleus": "119Sn"}, "method": {"name": "r²SCAN+rVV10", "program": "dft", "known_error": "In our tests its isomer shifts missed 27 measured ones by 0.12 mm/s on average, and its splittings were typically a quarter off, and too large for tin(II)."}, "notes": ["The parameters are for atoms at rest. Velocities are for the γ ray of 23.87 keV. The splitting has the sign of eQVzz, for the excited level's tabulated quadrupole moment Q of −132 mb (Stone, IAEA, INDC(NDS)-0833, 2021).", "The isomer shift is against CaSnO₃ or SnO₂, from the density at the nucleus by a straight line that is fitted to the measured shifts of 27 sites. How well it ranks similar crystals hasn't been tested.", "Spin–orbit coupling is left out, which can move the gradients at and beside Sn. In our tests it moved some heavy elements' by next to nothing, and Bi's in Bi₂Se₃ by over half.", "Where the asymmetry is near 1, the signs and Vzz's axis say little.", "The remaining notes are on the crystal's structure and ground state.", "The gap in r²SCAN+rVV10 is typically 20 to 30% too narrow, by our tests."], "values": {"sites": {"Sn": {"isomer_shift_mm_per_s": 1.36, "quadrupole_splitting_mm_per_s": 1.28, "Vzz_1e21_V_per_m2": -13.6, "asymmetry": 0.95, "Vzz_axis": "at 31° to its shortest bond (to S)"}}}, "structure": {"cell": {"a": 14.072, "b": 7.042, "c": 10.236, "beta": 127.69}, "sites": [["Cs", "4i", 0.2027, 0, 0.8342], ["K", "4i", 0.4212, 0, 0.6336], ["Sn", "4i", 0.1294, 0, 0.1973], ["Se", "4i", 0.1237, 0, 0.4326], ["S", "4g", 0, 0.2568, 0], ["S", "4i", 0.3168, 0, 0.2514]], "relaxed_in": "r²SCAN+rVV10", "starting_structure": "a calculated one from the Open Quantum Materials Database"}, "ground_state": {"method": "r²SCAN+rVV10", "program": "dft", "energy_above_hull_meV_per_atom": 0, "magnetic_order": "none"}, "notes_on_the_results": {"notes": ["By Löwdin's projections, Sn's valence shell holds 1.16 s and 2.04 p electrons, of which the p orbital along the axis of Vzz holds 0.71 electrons, and the two across it 0.66 each on average. These counts move charge from anions to cations, so they compare only between sites with like neighbours, and to about 0.03 electron. In our tests an imbalance of under 0.2 electron followed the gradient poorly. In a few test crystals an s electron was worth about +3.6 mm/s of shift, and a p electron −0.4.", "The remaining notes are on the crystal's structure and ground state.", "The crystal's relaxation began in space group P-1 with 12 atoms in the primitive cell, and ended within 0.03 Å of the higher symmetry of space group C2/m."]}, "run_times": {"this_property": ["r²SCAN+rVV10 single point with electric field gradients (12 atoms, 120 k-points): 19 s on 16 vCPUs (Intel Xeon).", "r²SCAN+rVV10 single point (12 atoms, 120 k-points): 14 s on 16 vCPUs (AMD EPYC).", "Together these used 8.8 vCPU-minutes."]}}